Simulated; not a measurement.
{"formula": "PuZn2P2", "space_group": "P-3m1", "property": "magnetic ground state among collinear orders", "method": {"name": "r²SCAN", "program": "dft", "known_error": "On compounds of Ce, Yb and the actinides in our tests, it told rightly whether a magnet has a net moment or is an antiferromagnet in 29 of 41, and gave moments to 30 of 43 that have no magnetic order."}, "notes": ["The moments are spins alone, and a site's is that within a sphere whose radius is about 0.4 of its atom's shortest bond.", "The values with spin–orbit coupling rest on a further run, with no atom moved and the spins started along c. All the others leave it out. A small change in an actinide's spin doesn't show that the coupling matters little.", "The polarisation is averaged over about 0.1 eV.", "A partly filled 5f shell has several states in r²SCAN, and a calculation can end in one that is up to 0.1 eV per atom above the lowest, with another gap and another ranking of the magnetic orders. In our tests, r²SCAN's volumes for metals with moments on plutonium ran from 6% too small to 10% too large.", "The moments on plutonium are the spins alone, without the orbital moment, which opposes the spin and is usually as large or larger. The real moments on plutonium, and their order, may be quite different, and in many such metals they vanish. With five 5f electrons plutonium's real moment is about 1 μB at most, and with six it is zero, so a larger spin here doesn't mean a larger real moment.", "The fillings of the 5f orbitals in these states weren't compared, so some of the difference between them may not be a coupling of the spins.", "r²SCAN can give a metal moments that are too large, or that the real one lacks, and can choose the wrong order."], "caution": "Some of these results are doubtful; see the notes after them.", "structure": {"cell": {"a": 4.026, "c": 6.698}, "sites": [["Pu", "1a", 0, 0, 0], ["Zn", "2d", "1/3", "2/3", 0.3632], ["P", "2d", "1/3", "2/3", 0.7361]], "relaxed_in": "r²SCAN", "starting_structure": "a calculated one, made by putting other elements into a structure from the Materials Project or the Crystallography Open Database and relaxing it with the learned potential PET-OMat"}, "values": {"magnetic_order": "ferromagnetic", "kind_of_order_is_decided_in_this_method": true, "net_moment_μB_per_formula_unit": 5.97, "magnetisation_T": 0.74, "site_moments_μB": {"Pu": 5.1}, "spin_polarisation_at_fermi_level_percent": 59, "with_spin_orbit": {"sizes_of_spin_moments_μB": {"Pu": 4.88}, "net_spin_moment_μB_per_formula_unit": 5.76}, "without_it_on_the_same_k_points": {"sizes_of_spin_moments_μB": {"Pu": 5.1}, "net_spin_moment_μB_per_formula_unit": 5.96}, "list_of_orders": [{"order": "parallel spins", "energy_meV_per_magnetic_atom": 0}, {"order": "spins opposed in none of the Pu–Pu pairs at 4.03 Å, half at 6.70 Å and none at 6.97 Å", "energy_meV_per_magnetic_atom": 16.3}, {"order": "spins opposed in none of the Pu–Pu pairs at 4.03 Å, all at 6.70 Å and none at 6.97 Å", "energy_meV_per_magnetic_atom": 31}, {"order": "spins opposed in 2/3 of the Pu–Pu pairs at 4.03 Å, all at 6.70 Å and 2/3 at 6.97 Å", "energy_meV_per_magnetic_atom": 189}]}, "ground_state": {"method": "r²SCAN", "program": "dft", "energy_above_hull_meV_per_atom": 0}, "notes_on_the_results": {"notes": ["By their coarse meshes of k-points, the list's energies can be several meV off.", "This is the lowest state found from seven collinear starts. The list's distances and energies, per Pu, are from rougher runs with fewer k-points, on the structure relaxed from parallel spins. With the two compared states relaxed and with the full k-points, the best other state of short period (spins opposed in none of the pairs at 4.03 Å, all at 6.70 Å and none at 6.97 Å) lies 31 meV per Pu higher. An order that turns over less often, as with two layers up and two down, or unevenly, as with one spin in four, lies closer to parallel spins, at +16.3 meV per Pu with the full k-points, but isn't counted as the best other state. The list leaves out further states, from +196 up.", "It isn't a half-metal: the minority spin has a gap of 1.31 eV, but the Fermi level lies 0.08 eV above it. DFT can miss strong correlation in the 5f bands of plutonium, so the real states at the Fermi level may be quite different.", "Spin–orbit coupling takes the ground state's density of states at the Fermi level from 0.19 to 0.15 per eV per atom."]}}